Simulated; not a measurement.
{"formula": "TaFe3", "space_group": "R3m", "property": "plasma frequency and Fermi velocity", "method": {"name": "r²SCAN", "program": "The DFT code and BoltzTraP2 26.3.1", "known_error": "In our tests on 28 metals, its plasma frequencies missed the measured ones by 13% in the median and were mostly too high, most of all in the magnets Fe and FeSn, at 1.7 and 2.6 times the measured."}, "notes": ["BoltzTraP2 interpolated the bands from 396 irreducible k-points. The sums over the Fermi surface are at 300 K, without spin–orbit coupling. The plasma frequency is Drude's, unscreened. All electrons are taken to have one mean free path λ, which isn't calculated. Correlations that make electrons heavier are left out.", "These are the figures of the magnetic order that is given, and can change much with that order.", "The remaining notes are on the crystal's structure and ground state.", "r²SCAN puts the magnetic metals Cr, Fe and Co too low in energy beside many of their compounds, so one that has been made can seem unstable, most of all where that element is among its competing phases.", "r²SCAN can give a metal moments that are too large, or that the real one lacks, and can choose the wrong order."], "values": {"plasma_frequency_eV": 2.94, "rms_fermi_velocity_1e5_m_per_s": 2.48, "resistivity_times_mean_free_path_1e-16_ohm_m2": 15.7, "lowest_plasma_frequency_eV": 2.65, "highest_plasma_frequency_eV": 3.07, "resistivity_times_mean_free_path_along_best_axis_1e-16_ohm_m2": 14.5, "resistivity_times_mean_free_path_along_worst_axis_1e-16_ohm_m2": 18.9, "spin_polarisation_of_current_percent": -20}, "structure": {"cell": {"a": 4.806, "c": 23.603}, "sites": [["Ta", "3a", 0, 0, 0], ["Ta", "3a", 0, 0, 0.1262], ["Ta", "3a", 0, 0, 0.5061], ["Fe", "3a", 0, 0, 0.3149], ["Fe", "3a", 0, 0, 0.6279], ["Fe", "3a", 0, 0, 0.815], ["Fe", "9b", 0.1667, 0.8333, 0.3978], ["Fe", "9b", 0.167, 0.833, 0.899]], "relaxed_in": "r²SCAN", "starting_structure": "a guess, made by putting other elements into another crystal's structure, and relaxing or resizing it with learned potentials"}, "ground_state": {"method": "r²SCAN", "program": "dft", "energy_above_hull_meV_per_atom": 1, "magnetic_order": "ferrimagnetic"}, "notes_on_the_results": {"notes": ["The plasma frequency is 3.07 eV in the ab plane and 2.65 along c, with a root mean square of 2.94.", "The resistivity times λ is 14.5 × 10⁻¹⁶ Ω m² in the ab plane and 18.9 along c, with a harmonic mean of 15.7.", "The mean plasma frequency is 1.86 eV for the majority spin and 2.27 eV for the minority spin, which add in squares. In these sums the two spins have 0.38 and 0.33 states per eV and atom, with root-mean-square velocities of 2.14 and 2.81 × 10⁵ m/s. With one relaxation time, the current's spin polarisation is 20%, in favour of the minority spin."]}, "run_times": {"this_property": ["r²SCAN single point with band energies, 6 runs (12 atoms, 784 k-points, spin-polarised): from 31 s (bands at 58 k-points) to 67 s (bands at 320 k-points) on 16 vCPUs (AMD EPYC), summing to 4.8 min.", "BoltzTraP2, band interpolation and Boltzmann transport, 3 runs (12 atoms, 16 bands): from 5 s (58 irreducible k-points) to 7 s (396 irreducible k-points) on 4 vCPUs (AMD EPYC), summing to 18 s.", "Together these used 77 vCPU-minutes."]}}